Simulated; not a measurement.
{"formula": "Y8InS4", "space_group": "I4/m", "property": "orbital make-up of the electronic states", "method": {"name": "r²SCAN+rVV10, with Löwdin's projections of the states", "program": "our DFT code", "known_error": "In our tests on 61 crystals, our DFT code and VASP agreed within 0.05 eV on a centre and 1 point on a share nine times in ten, but another choice of orbitals often changes a share by 10 to 60% of itself, and typically moves a centre by 0.1 eV, or by 0.3 for an early metal's d and 0.7 for a metal's p."}, "notes": ["Our DFT code projects the states on free atoms' orbitals, made orthogonal by Löwdin's method, and our own script averages over energy, so counts and shares are approximate.", "A shell's centre is the mean energy of the middle 80% of its filled states, over all its element's atoms, and its marks are the means around their 10% and 90% points. Its count includes its share of the bonds, so a formally empty shell has one too.", "Energies are from the Fermi level, and states are counted down to −17 eV. A shell may have gaps between its marks, so its centre is a mean and needn't be a level. Weight in a distant band can pull a mark far out, and the centre too.", "Densities of states are of both spins, and are converged to about 5%, except beside narrow peaks and in dips. Those at the Fermi level are averaged over about 0.1 eV, so beside a steep edge they take in its tail.", "The rest of the states lies in shells that aren't named, such as most elements' outer s, or in no orbital, as between the atoms. Most metals' empty p shells aren't projected on, so their neighbours' counts and shares take in part of that weight.", "The d shell of Y is wide enough to take in part of the neighbours' states, so its weight in the filled states and at the Fermi level can be too high.", "These states are calculated without spin–orbit coupling, which would split In 5p."], "structure": {"cell": {"a": 13.032, "c": 3.862}, "sites": [["Y", "8h", 0.0459, 0.3421, 0], ["Y", "8h", 0.3359, 0.3731, 0], ["In", "2a", 0, 0, 0], ["S", "8h", 0.158, 0.6912, 0]], "relaxed_in": "r²SCAN+rVV10", "starting_structure": "a calculated one from the Alexandria database"}, "values": {"filled_shells": {"Y 4d": {"electrons_per_atom": 2.1, "centre_eV": -2.16, "lower_mark_eV": null, "upper_mark_eV": -0.3}, "In 5s": {"electrons_per_atom": 1.2, "centre_eV": -5.53, "lower_mark_eV": -6.6, "upper_mark_eV": -4.3}, "In 5p": {"electrons_per_atom": 2.5, "centre_eV": -1.71, "lower_mark_eV": -3.2, "upper_mark_eV": -0.8}, "S 3p": {"electrons_per_atom": 4.6, "centre_eV": -5.04, "lower_mark_eV": -6.0, "upper_mark_eV": -4.0}}, "states_at_the_fermi_level_per_eV_per_atom": 0.46, "mean_states_per_eV_per_atom_in_ranges_from_the_fermi_level": {"−1.5 to 0 eV": 0.67, "−0.3 to 0 eV": 0.63, "0 to 0.3 eV": 0.37, "0 to 1.5 eV": 0.66}, "shares_at_the_fermi_level_percent": {"Y 4d": 81, "S 3p": 3, "In 5p": 3, "the rest": 12}, "states_at_the_fermi_level_per_eV_per_atom_of_its_element": {"Y 4d": 0.61, "In 5s": 0.015, "In 5p": 0.18, "S 3p": 0.052}}, "ground_state": {"method": "r²SCAN+rVV10", "program": "our DFT code", "energy_above_hull_meV_per_atom": 80, "magnetic_order": "none"}, "notes_on_the_results": {"notes": ["Part of Y 4d lies far down, among the s bands, which pull its lower mark down to −7.9 eV, so that isn't given as a value.", "Within 1.5 eV of the Fermi level the density of states, per eV and atom and averaged over about 0.1 eV, is highest (1.09) at −0.40 eV. It stays above half of that from −1.03 to −0.08 eV. Within 1.5 eV of the Fermi level it is lowest (0.29) at −1.20 eV."]}, "run_times": {"this_property": ["Our DFT code, r²SCAN+rVV10 single point with density of states (13 atoms, 10×10×10 k-mesh, 18×18×18 k-mesh for the density of states): 2.2 min on 16 vCPUs (AMD EPYC)."]}}